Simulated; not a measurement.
{"formula": "Cu3VTe2Se2", "space_group": "Cmm2", "property": "Seebeck coefficient against doping and temperature", "of": {"carriers": "electrons"}, "method": {"name": "Boltzmann equation at a constant relaxation time, on HSE06's bands with spin–orbit coupling, as our own script fitted them to its levels and r²SCAN's", "program": "The DFT code and BoltzTraP2 26.3.1", "known_error": "In our tests on 16 doped crystals with gaps under 1 eV in r²SCAN, it missed 66 measured coefficients by 20 μV/K in the median, and nine in ten by under 70."}, "notes": ["BoltzTraP2 interpolated the bands from 373 k-points that symmetry leaves distinct, and misses further points near the edges by about 3 meV.", "Each mass is that of one parabolic band with as many electrons and the same conductivity or Seebeck coefficient. Those are of the electrons alone, and count the undoped crystal's own among them.", "The values without an axis are for grains of all orientations side by side.", "While one sign of carrier conducts, the coefficient depends on how the relaxation time changes with energy, and not on its length. The second set of values has scattering in proportion to the density of states, which in doped crystals missed measurements by more, nearly always falling short, and sometimes had the wrong sign.", "Doping only moves the Fermi level in the static crystal's bands, which is crude at 10²¹ per cm³. Phonon drag and polarons are left out, and whether the crystal can be so doped or so heated isn't calculated.", "The remaining notes are on the crystal's structure and ground state.", "r²SCAN puts Cu's and Ag's filled d levels too high, so such a compound's gap is typically 0.6 to 1.1 eV too narrow, and can close."], "caution": "Some of these results are doubtful; see the notes after them.", "values": {"seebeck_coefficient_microvolt_per_K": null}, "structure": {"cell": {"a": 8.005, "b": 8.27, "c": 5.734}, "sites": [["Cu", "2a", 0, 0, 0], ["Cu", "4c", 0.25, 0.25, 0.4843], ["V", "2a", 0, 0, 0.4897], ["Te", "4d", 0.2613, 0, 0.7469], ["Se", "4e", 0, 0.2317, 0.2541]], "relaxed_in": "r²SCAN", "starting_structure": "a calculated one from the Materials Project"}, "ground_state": {"method": "r²SCAN", "program": "dft", "energy_above_hull_meV_per_atom": 2, "magnetic_order": "none"}, "notes_on_the_results": {"notes": ["The fit to HSE06's levels misses by more than our check allows. So the figures are only a guide, and aren't counted as this crystal's values.", "The bands are r²SCAN's, corrected by a fit to HSE06's own levels at 62 k-points. Near the edges the fit misses a point that is left out of it by about 31 meV, on average.", "The bands have a gap of 1.18 eV, against a gap of 0.65 eV in r²SCAN with spin–orbit coupling.", "Within 0.3 eV of their bottom, the conduction bands have minima at the zone-boundary point k = (0.5, 0.5, 0.5) (2 valleys), at the zone-boundary point k = (0, 0, 0.5) (one valley, 0.02 eV higher), at the zone-boundary point k = (0, 1, 0) (one valley, 0.02 eV higher), at the zone-boundary point k = (0.5, 0.5, 0) (2 valleys, 0.05 eV higher) and further off at other points. Here k is in the reciprocal axes of the conventional cell. Near the conduction band's bottom the fit misses one of HSE06's own levels by 110 meV, so a valley there may be only the fit's, and the electrons' masses and coefficients may be well off. Valleys with a barrier of under 15 meV between them count as one.", "The undoped crystal's own electrons and holes change the coefficient by 10 μV/K or more up to 10¹⁸ per cm³ at 900 K, and the second set's often at heavier doping and lower temperature too. Those values hang on the gap, and on giving electrons and holes the same relaxation time.", "The undoped values hang on the gap, and the coefficient above all on the assumption that electrons and holes have the same relaxation time. At 300 and 600 K the gap is too wide for the sums to give them.", "The highest power factor is sought among the dopings of 10¹⁷ to 10²¹ per cm³ that give the coefficient the carriers' own sign, and leave the Fermi level within 0.5 eV of the gap. At 600 and 900 K it is still rising at one of those limits."]}, "run_times": {"this_property": ["r²SCAN+SOC single point with band energies, 8 runs (8 atoms, 96 k-points): from 16 s (bands at 58 k-points) to 77 s (bands at 101 k-points) on 16 vCPUs, summing to 5.8 min.", "Gaussian-process model of a hybrid's correction to the bands, 5 runs: 2 to 4 s each on 4 vCPUs (AMD EPYC), summing to 14 s.", "HSE06+SOC single point with band energies, 4 runs (8 atoms, 3×3×3 k-mesh, light settings): from 3.4 min to 4.0 min (both of those: bands at 12 k-points) on 16 vCPUs (Intel Xeon), summing to 15 min.", "BoltzTraP2, band interpolation and Boltzmann transport (8 atoms, 16 bands, 373 irreducible k-points): 8 s on 4 vCPUs (AMD EPYC).", "BoltzTraP2, band interpolation and search for valleys (8 atoms, 16 bands, 373 irreducible k-points): 4 s on 4 vCPUs (AMD EPYC).", "Together these used 5.5 vCPU-hours."]}}